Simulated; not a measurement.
{"formula": "Rb4MnBr6", "space_group": "R-3c", "property": "lattice thermal conductivity", "of": {"temperature_K": 300}, "method": {"name": "the phonons' Boltzmann equation with three-phonon, four-phonon and isotope scattering but none by spins, and wave-like tunnelling between branches, on forces from r²SCAN+U+rVV10", "program": "The DFT code, phono3py 4.13 and FourPhonon 1.3, with our own scripts for the force constants", "known_error": "In our test of r²SCAN near 300 K on 7 crystals with such strongly damped phonons, it was typically a factor of 1.4 from the measured value, and mostly too low. None of those was a metal or a magnet, or held hydrogen."}, "notes": ["The crystal is taken as perfectly ordered, and any mixing of its elements on one kind of site, as in a solid solution, would usually lower the conductivity, and greatly if their masses differ widely.", "The conductivity is a mean over directions, for the perfect lattice as it is at 0 K, whether or not that survives to this temperature.", "The force constants were fitted to the forces in 64 randomly displaced supercells, with Born charges found by perturbation theory with PBEsol+U, on the crystal as relaxed in that, with a U of 3.9 eV on Mn.", "The forces are those of the antiferromagnetic state that was calculated, at 0 K. Heat that the spins carry is left out, and so is their scattering of phonons. That scattering would lower the lattice's part, above all where the spins are disordered. In our test at 300 K, MnF₂, MnO and MnTe, and NiO and Fe₂O₃ with a U, came out at 0.7 to 1.4 times their measured conductivities, but Cr₂O₃ at 3.4 times.", "The strongest bonds set the cubic forces' share, which says little of a loosely held atom.", "The carriers' medians are weighted by the heat that each mode carries, and that of the free path needn't be the product of the other two. These medians follow whichever modes still carry the heat, so more scattering can raise them.", "Branches are counted from the lowest at each wavevector.", "The phonons' mesh has 375 wavevectors, and a listed mode's share of the heat is that of all its equivalent wavevectors together. The modes nearest Γ also stand for the longer waves that the mesh misses, so their shares, and those of the lowest frequencies, depend on the mesh.", "Tunnelling between branches is in the conductivity, and is left out of the shares of the heat and of the medians.", "An element's sites are numbered in the order in which the structure lists them.", "The heat capacity and the diffusivity too are the vibrations' alone.", "Wavevectors q are in the reciprocal axes of the conventional cell.", "The remaining notes are on the crystal's structure and ground state.", "In our tests on five chlorides and bromides, the gap in r²SCAN with a U was up to 1.5 eV too narrow.", "r²SCAN+U+rVV10 can choose the wrong magnetic order, or give one to a crystal that really has none."], "caution": "Some of these results are doubtful; see the notes after them.", "structure": {"cell": {"a": 12.842, "c": 16.158}, "sites": [["Rb", "6a", 0, 0, 0.25], ["Rb", "18e", 0.3738, 0, 0.25], ["Mn", "6b", 0, 0, 0], ["Br", "36f", 0.028, 0.1865, 0.4024]], "relaxed_in": "r²SCAN+U+rVV10 (U = 1.7 eV on Mn)", "starting_structure": "a calculated one from the Materials Cloud three-dimensional crystals database, as copied in the data set Massive Atomic Diversity"}, "values": {"conductivity_W_per_m_K": 0.43, "conductivity_by_axis_W_per_m_K": {"a": 0.39, "b": 0.39, "c": 0.53}, "isotopically_pure_conductivity_W_per_m_K": 0.44, "conductivity_in_100_nm_grains_W_per_m_K": 0.4, "conductivity_by_axis_within_one_100_nm_grain_W_per_m_K": {"a": 0.36, "b": 0.36, "c": 0.48}, "frequency_below_which_heat_is_carried_in_100_nm_grains_cm-1": {"50%": 28, "90%": 79}, "percent_of_heat_by_the_lowest_three_branches_in_100_nm_grains": 55, "lattice_thermal_diffusivity_mm2_per_s": 0.37, "isochoric_heat_capacity_MJ_per_m3_K": 1.16, "heat_carriers": {"median_free_path_nm": 6.9, "median_speed_km_per_s": 1.4, "median_lifetime_ps": 4.3, "percent_of_heat_capacity_that_carries_half_the_heat": 0.99}, "frequency_below_which_heat_is_carried_cm-1": {"50%": 25, "90%": 75}, "percent_of_heat_by_frequency_cm-1": {"0 to 10": 6, "10 to 20": 30, "20 to 30": 24, "30 to 40": 13, "40 to 50": 7, "50 to 60": 4, "60 to 70": 3, "70 to 80": 3, "80 to 90": 3, "90 to 100": 2, "over 100": 4}, "percent_of_heat_by_branch": {"1": 19, "2": 22, "3": 18, "4": 8, "5": 7, "6": 1, "7 to 66": 25}, "modes_that_carry_the_most_heat": [{"branch": 3, "at": "q = (1/5, 0, 0)", "equivalent_wavevectors": 6, "frequency_cm-1": 16, "speed_km_per_s": 2.6, "lifetime_ps": 13, "percent_of_heat": 5.4}, {"branch": 2, "at": "q = (1/5, 0, 0)", "equivalent_wavevectors": 6, "frequency_cm-1": 10, "speed_km_per_s": 1.7, "lifetime_ps": 19, "percent_of_heat": 3.4}, {"branch": 3, "at": "q = (1/5, 0, 1/5)", "equivalent_wavevectors": 6, "frequency_cm-1": 20, "speed_km_per_s": 2.7, "lifetime_ps": 8.8, "percent_of_heat": 3.2}, {"branch": 3, "at": "q = (0, 0, 1/5)", "equivalent_wavevectors": 2, "frequency_cm-1": 13, "speed_km_per_s": 3.0, "lifetime_ps": 24, "percent_of_heat": 3.1}, {"branch": 1, "at": "q = (1/5, 0, 0)", "equivalent_wavevectors": 6, "frequency_cm-1": 9, "speed_km_per_s": 1.5, "lifetime_ps": 22, "percent_of_heat": 3.0}, {"branch": 3, "at": "q = (0, 1/5, 1/5)", "equivalent_wavevectors": 6, "frequency_cm-1": 21, "speed_km_per_s": 2.7, "lifetime_ps": 7.1, "percent_of_heat": 2.7}, {"branch": 2, "at": "q = (0, 1/5, 1/5)", "equivalent_wavevectors": 6, "frequency_cm-1": 12, "speed_km_per_s": 1.6, "lifetime_ps": 18, "percent_of_heat": 2.2}, {"branch": 2, "at": "q = (1/5, 0, 1/5)", "equivalent_wavevectors": 6, "frequency_cm-1": 12, "speed_km_per_s": 1.6, "lifetime_ps": 16, "percent_of_heat": 2.1}], "heat_capacity_weighted_anharmonic_linewidth_percent_of_frequency": 5.8, "cubic_forces_at_classical_thermal_displacements_percent_of_harmonic": 29, "four_phonon_percent_of_heat_carrying_phonons_scattering": 11, "tunnelling_percent_of_conductivity": 37}, "ground_state": {"method": "r²SCAN+U+rVV10", "program": "dft", "energy_above_hull_meV_per_atom": 0, "magnetic_order": "antiferromagnetic", "kind_of_order_is_decided_in_this_method": false}, "notes_on_the_results": {"notes": ["The conductivity would be 8% higher without four-phonon scattering, and unchanged in the relaxation-time approximation.", "Our own correction for the longest sound waves, which phono3py's mesh samples poorly, gives 8% of the conductivity.", "The grains' walls are taken to scatter every phonon. The conductivity in grains includes 0.16 W/(m K) of tunnelling, which was calculated again with the walls' scattering added to the modes' widths. The values by axis within one grain include tunnelling.", "Tunnelling isn't calculated again for the mean values without four-phonon scattering and with one isotope of each element, but is held at 0.16 W/(m K).", "By the fitted force constants, the lowest optical mode at Γ is 24 cm⁻¹, with 58% of its kinetic energy on Rb (38% on Rb1 and 19% on Rb2) and 42% on Br; and the lowest mode of the waves that double the cell, at q = (1/2, 0, 1/2), is 25 cm⁻¹, with 48% of its kinetic energy on Rb (26% on Rb2 and 22% on Rb1) and 48% on Br. Under 40 cm⁻¹ the fit can be off by tens of cm⁻¹, and can hide a weak instability. A mode can be low because its atoms are heavy, so these shares needn't show which atom is held most loosely.", "At 300 K its phonons are strongly damped. Heat then also shifts their frequencies, which is left out, and can change the value by a third or more.", "A separate calculation of its harmonic spectrum, by frozen waves, found no imaginary mode at its own wavevectors.", "The remaining notes are on the crystal's structure and ground state.", "The magnetic order is undecided, since the lowest states are too close to rank with confidence. The spins lie 7.9 Å or more apart and hardly couple, so they would be paramagnetic at all but the lowest temperatures.", "The gap depends on the order: in r²SCAN+U+rVV10 and on the same k-points, another state, with a net moment of 5.0 μB per formula unit, has a gap that is 0.18 eV narrower."]}, "run_times": {"this_property": ["Drawing of randomly displaced supercells: 2 s on 4 vCPUs (AMD EPYC).", "r²SCAN+U+rVV10 single point, 68 runs (spin-polarised): from 13 s (66 atoms, 1 k-point) to 71 s (110 atoms, 4 k-points) on 16 vCPUs (AMD EPYC), summing to 34 min.", "PBEsol+U single point (22 atoms, 3×3×3 k-mesh, spin-polarised): 17 s on 4 vCPUs (AMD EPYC).", "PBEsol+U relaxation, 3 runs (22 atoms, spin-polarised): from 13 s (3×3×3 k-mesh, 4 steps) to 17 s (54 k-points, 2 steps) on 16 vCPUs (AMD EPYC), summing to 46 s.", "PBEsol+U single point with band energies, 3 runs (22 atoms, 54 k-points, spin-polarised): from 19 s (bands at 15 k-points) to 28 s (bands at 28 k-points) on 16 vCPUs (AMD EPYC), summing to 68 s.", "PBEsol+U DFPT permittivity and Born charges with their ground state (22 atoms, 3×3×3 k-mesh, further k-points of its own for the field's response, spin-polarised): 62 s on 16 vCPUs (AMD EPYC).", "phono3py and FourPhonon, phonon Boltzmann transport with three-phonon scattering and randomly sampled four-phonon processes, after a fit of force constants to given forces (22 atoms, 375 three-phonon q-points): 5.6 min on 16 vCPUs (Intel Xeon).", "Together these used 11 vCPU-hours."]}}